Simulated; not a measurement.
{"formula": "Cu2GaAlS4", "space_group": "I-42m", "property": "large polarons", "method": {"name": "r²SCAN, by Fröhlich's model and Feynman's solution of it, from the band masses, the Born charges and the vibrations at Γ", "program": "dft", "known_error": "In our tests on six simple semiconductors and halides, the electrons' coupling lay within 20% of the value that follows from measurements in five (listed by Devreese, arXiv:cond-mat/0004497) and was half of it in CuCl (whose measured phonon we took from memory), and holes, edges of d or f bands and compounds of Pb, Bi or Po weren't tested."}, "notes": ["Masses are in electron masses, at the polar phonons' energy from each band edge, and α is the Fröhlich coupling. The model leaves out short-range forces, which can trap a carrier whatever its α.", "The remaining notes are on the crystal's structure and ground state.", "r²SCAN puts Cu's and Ag's filled d levels too high, so such a compound's gap is typically 0.6 to 1.1 eV too narrow, and can close."], "caution": "Some of these results are doubtful; see the notes after them.", "values": {"electron_frohlich_coupling": 0.343, "electron_polaron_binding_meV": 15, "electron_polaron_mass_m_e": 0.26, "hole_frohlich_coupling": 0.659, "hole_polaron_binding_meV": 29, "hole_polaron_mass_m_e": 1.0, "mean_longitudinal_polar_phonon_meV": 43}, "structure": {"cell": {"a": 5.249, "c": 10.704}, "sites": [["Cu", "4d", 0, 0.5, 0.25], ["Ga", "2a", 0, 0, 0], ["Al", "2b", 0, 0, 0.5], ["S", "8i", 0.2478, 0.2478, 0.3749]], "relaxed_in": "r²SCAN", "starting_structure": "a calculated one from the Alexandria database"}, "ground_state": {"method": "r²SCAN", "program": "dft", "energy_above_hull_meV_per_atom": 13, "magnetic_order": "none"}, "notes_on_the_results": {"notes": ["ε∞ is 6.59 and ε₀ is 8.83, and 1/ε∞ − 1/ε₀, as a mean over directions, is 0.0386. The longitudinal polar modes that screen most lie between 27 and 57 meV.", "Electrons, at Γ: the conductivity mass is 0.24, and α uses ⟨√m⟩² = 0.24. Summed over the polar modes, α is 0.34, and with a mean phonon of 43 meV the length √(ħ/2mω) is 19.0 Å. The polaron is bound by 14.9 meV, and its mass is 0.26.", "Holes, at Γ: the conductivity mass is 0.90, and α uses ⟨√m⟩² = 0.88, over 2 bands. Summed over the polar modes, α is 0.66, and with a mean phonon of 43 meV the length √(ħ/2mω) is 10.0 Å. The polaron is bound by 28.7 meV, and its mass is 1.0. By direction and band, the masses run from about 0.27 to 4.0 or more, so one mass stands for them only roughly.", "With so narrow a calculated gap, ε∞ and a light band's mass can be far off, and the polarons' values with them.", "The remaining notes are on the crystal's structure and ground state.", "Another structure of this formula, one from the Materials Project in space group I-4, lies 11 meV per atom below the crystal."]}, "run_times": {"this_property": ["r²SCAN DFPT Γ-point phonons, permittivity and Born charges with their ground state (8 atoms, 147 k-points, further k-points of its own for the field's response): 28 s on 16 vCPUs (AMD EPYC).", "r²SCAN single point with band energies (8 atoms, 75 k-points, bands at 49 k-points): 11 s on 4 vCPUs (AMD EPYC).", "Together these used 8.2 vCPU-minutes."]}}